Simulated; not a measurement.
{"formula": "FrGeF5", "space_group": "Imma", "property": "refractive index and optical absorption", "method": {"name": "r²SCAN with spin–orbit coupling, by independent particles, with the shift that would give HSE06's gap without the coupling, and without excitons, local fields or phonons", "program": "dft", "known_error": "In our tests it missed 15 measured gaps of compounds of Tl, Pb or Bi by 0.4 eV on average, mostly too low, and eight refractive indices were 4% too high."}, "notes": ["Each transition is smeared by 0.1 eV, which limits how well an onset is placed.", "The onsets rest on HSE06's gap, which is too narrow in such halides, and leave out excitons, which lower a real edge and so take back part of that error. In our tests on five, that gap lay from 1.5 eV under the measured edge of absorption to 0.3 above it.", "The remaining notes are on the crystal's structure and ground state.", "Nearly all the compounds of Fr from which the hull is built are copies of like elements' compounds, so a missing competing phase is likelier than usual.", "The gap of a halide in r²SCAN is typically 25 to 35% too narrow, by our tests."], "values": {"refractive_index_at_long_wavelengths": 1.45, "electronic_permittivity": 2.09, "refractive_index_at_589_nm": 1.45, "refractive_index_at_589_nm_by_polarisation": {"along a": 1.46, "along b": 1.45, "along c": 1.45}, "birefringence_at_long_wavelengths": 0.011, "birefringence_at_589_nm": 0.012, "abbe_number": 86, "onset_of_direct_absorption_at_1_per_μm_eV": 7.95, "onset_above_band_gap_eV": 0.21, "onset_of_direct_absorption_at_10_per_μm_eV": 8.53, "direct_absorption_at_589_nm_per_μm": 0, "efficiency_of_an_ideal_solar_cell_0.5_μm_thick_by_direct_absorption_percent": 0.0}, "structure": {"cell": {"a": 7.637, "b": 8.424, "c": 8.326}, "sites": [["Fr", "4e", 0, 0.25, 0.722], ["Ge", "4c", 0.25, 0.25, 0.25], ["F", "4e", 0, 0.25, 0.2927], ["F", "8g", 0.25, 0.0406, 0.25], ["F", "8i", 0.2126, 0.25, 0.0412]], "relaxed_in": "r²SCAN", "starting_structure": "a guess, made by putting other elements into another crystal's structure, with its cell estimated from like compounds, by learned potentials and a fit to DFT's volumes"}, "ground_state": {"method": "r²SCAN", "program": "dft", "energy_above_hull_meV_per_atom": 0, "magnetic_order": "none"}, "notes_on_the_results": {"notes": ["Every transition is moved up by 1.46 eV, which without the coupling would make the least direct gap 7.76 eV, as in HSE06. The coupling leaves r²SCAN's least direct gap as it is. It leaves r²SCAN's band gap as it is, so the band gap is taken as the 7.74 eV in HSE06.", "Some polarisation reaches 1 per μm at 7.90 eV, and at 8.19 eV all of them do, a spread of 0.29 eV. By axis, it is first reached at 7.90 eV along a, 8.19 eV along b and 8.09 eV along c.", "Up to 15 eV, the mean ε₂, smoothed by 0.1 eV, has peaks of 0.96 at 9.5 eV and 2.6 at 14.5 eV.", "Without the coupling, by the same functional and shift, absorption would reach 1 per μm at 8.37 eV, which is 0.63 eV above its band gap of 7.74 eV; the spread between polarisations would be 0.19 eV; the index at 589 nm would be 1.45; the Abbe number would be 90.7; a film's efficiency would be 0.0%.", "HSE06's own gap with the coupling is 7.33 eV, where this spectrum takes 7.74."]}, "run_times": {"this_property": ["r²SCAN single point (14 atoms, 32 k-points): 9 s on 4 vCPUs (AMD EPYC).", "HSE06 single point with band energies (14 atoms, 3×3×3 k-mesh, bands at 6 k-points): 22 s on 16 vCPUs (AMD EPYC).", "r²SCAN+SOC single point with band energies (14 atoms, 32 k-points, with a search for the band edges over many further k-points): 2.5 min on 16 vCPUs (AMD EPYC).", "r²SCAN+SOC single point with independent-particle optics (14 atoms, 96 k-points, 2,592-point k-mesh for the optics, 114 empty bands): 22 min on 32 vCPUs (AMD EPYC).", "r²SCAN single point with independent-particle optics (14 atoms, 96 k-points, 2,592-point k-mesh for the optics, 57 empty bands): 2.6 min on 16 vCPUs (AMD EPYC).", "r²SCAN single point with independent-particle optics (14 atoms, 4×4×4 k-mesh, 57 empty bands, k·p interpolation between the k-points): 3.1 min on 4 vCPUs (AMD EPYC).", "Together these used 14 vCPU-hours."]}}